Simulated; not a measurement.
{"formula": "KNiPaO4", "space_group": "Imma", "property": "relaxed structure and formation energy", "method": {"name": "r²SCAN+U (U = 2.4 eV on Ni)", "program": "dft", "known_error": "On oxides and halides with a U in our tests, it missed measured formation enthalpies by 0.03 eV per atom and volumes by 1% on average."}, "notes": ["The values with spin–orbit coupling rest on a further run, with no atom moved and the spins started along c. All the others leave it out. With Pa to Cm we haven't tested the coupling's effect on the formation energy against measurement, and it can differ much between functionals and between programs.", "The hull is built from a list of measured and predicted phases of these elements, in the same method. Most of those were relaxed by a learned potential and then loosely by DFT, which in a few left the potential's cell as it was.", "The energies of the metals with a U, and of O₂, F₂ and Cl₂, each have a shift that is fitted to measured formation enthalpies.", "A label such as O1 counts that element's sites, in the structure's order.", "The formation energy is relative to bcc K, Ni's fitted energy, tetragonal Pa and O₂'s fitted energy.", "Our list of phases has no other structure of this formula, so none was compared.", "Few compounds of Pa have been made, so a missing competing phase is likelier than usual.", "Protactinium has no stable isotope, so this crystal is radioactive.", "Its gap is called direct or indirect in the zone of the magnetic cell, which is twice as large as the crystal's primitive cell and folds its bands.", "In our tests on oxides of divalent Mn or Ni, the gap in r²SCAN with a U was mostly too narrow, by up to 1.8 eV.", "With spin–orbit coupling a gap in r²SCAN+U is usually too narrow, so it needn't be nearer the real one than the gap without.", "r²SCAN+U can choose the wrong magnetic order, or give one to a crystal that really has none."], "values": {"formation_energy_eV_per_atom": -2.587, "energy_above_hull_meV_per_atom": 235, "band_gap_eV": 3.24, "gap_is_direct": true, "least_direct_gap_eV": 3.24, "density_g_per_cm3": 6.15, "volume_Å3_per_atom": 15.15, "magnetic_order": "antiferromagnetic", "kind_of_order_is_decided_in_this_method": true, "net_moment_μB_per_formula_unit": 0.0, "formation_energy_with_spin_orbit_eV_per_atom": -2.601, "band_gap_with_spin_orbit_eV": 3.01, "dimensions_of_bonding": 3, "is_polar": false, "nearest_neighbours_Å": {"Ni–O": 2.09, "Pa–O": 2.09, "K–O": 2.4}, "neighbours": {"K": "6 O (2 at 2.40, 2 at 2.57 and 2 at 3.18 Å) [2 more O at 3.50 Å]", "Ni": "6 O (2 at 2.09 and 4 at 2.25 Å) [NiO₆ octahedron, angles 75 to 105°]", "Pa": "6 O (2 at 2.09 and 4 at 2.25 Å) [PaO₆ octahedron, angles 72 to 108°]", "O1": "1 Pa at 2.09 Å, 2 Ni at 2.25 Å and 2 K at 2.57 and 3.18 Å", "O2": "1 Ni at 2.09 Å, 2 Pa at 2.25 Å and 1 K at 2.40 Å"}, "shortest_distances_of_other_pairs_Å": {"Ni–Pa": 3.26, "K–Ni": 3.38, "Ni–Ni": 3.57, "Pa–Pa": 3.65, "K–Pa": 3.72}, "lowest_mixture_of_other_formulas": [{"formula": "KPaO3", "space_group": "Pm-3m", "share_of_atoms": 0.714, "formation_energy_eV_per_atom": -3.456, "structure_is_from": "the Materials Project"}, {"formula": "NiO", "space_group": "Fm-3m", "share_of_atoms": 0.286, "formation_energy_eV_per_atom": -1.234, "structure_is_from": "the Materials Project"}], "energy_above_that_mixture_meV_per_atom": 235}, "structure": {"cell": {"a": 7.134, "b": 7.295, "c": 8.149}, "sites": [["K", "4e", 0, 0.25, 0.6023], ["Ni", "4c", 0.25, 0.25, 0.25], ["Pa", "4a", 0, 0, 0], ["O", "8h", 0, 0.0621, 0.25], ["O", "8i", 0.1841, 0.25, 0.0007]], "relaxed_in": "r²SCAN+U (U = 2.4 eV on Ni)", "before_relaxation": {"source": "a calculated one from the Alexandria database", "space_group": "Imma", "cell": {"a": 6.795, "b": 7.261, "c": 8.978}, "sites": [["K", "4e", 0, 0.25, 0.6372], ["Ni", "4c", 0.25, 0.25, 0.25], ["Pa", "4a", 0, 0, 0], ["O", "8h", 0, 0.0598, 0.2309], ["O", "8i", 0.1944, 0.25, 0.0042]]}}, "notes_on_the_results": {"notes": ["DFT reaches this structure both by itself and after a learned potential has taken the relaxation's first steps. No distortion of lower symmetry was looked for, except any that an order of spins or orbitals brings, so the crystal may be unstable against one.", "Through its 6 O, Ni shares edges with 2 Ni and 4 Pa. Through its 6 O, Pa shares edges with 4 Ni and 2 Pa. That count leaves out K.", "Occupations of the d shells' natural orbitals, out of 1 for each spin, with U = 2.4 eV on Ni: Ni, majority 1.00 × 3, 0.99 × 2 and minority 1.00, 0.99 × 2, 0.17, 0.12."]}, "run_times": {"relaxation_and_ground_state": ["The learned potential PET-OMat, first guess at the structure, which DFT may not use (14 atoms): 9 s on 4 vCPUs (Intel Xeon).", "r²SCAN+U single point, 14 runs: from 16 s (14 atoms, 3×3×3 k-mesh, light settings) to 2.1 min (28 atoms, 16 k-points, spin-polarised, light settings) on 4 vCPUs (Intel Xeon), summing to 13 min.", "r²SCAN+U single point, 6 runs (spin-polarised): from 20 s to 1.9 min (both of those: 28 atoms, 48 k-points, light settings) on 16 vCPUs (Intel Xeon), summing to 5.7 min.", "r²SCAN+U relaxation, 3 runs (spin-polarised): from 55 s (28 atoms, 36 k-points, 2 steps) to 3.9 min (28 atoms, 24 k-points, 15 steps) on 16 vCPUs (Intel Xeon), summing to 6.5 min.", "r²SCAN+U relaxation, 2 runs (14 atoms, 3×3×3 k-mesh, spin-polarised): 53 s (2 steps) and 3.5 min (10 steps) on 4 vCPUs (Intel Xeon).", "r²SCAN+U single point with band energies, 3 runs (28 atoms, spin-polarised): from 34 s (3×3×3 k-mesh, bands at 12 k-points) to 67 s (96 k-points, bands at 4 k-points) on 16 vCPUs (Intel Xeon), summing to 2.8 min.", "r²SCAN+U+SOC single point with band energies, 2 runs (28 atoms, 3×3×3 k-mesh): 10 min (bands at 12 k-points) and 40 min (with a search for the band edges over many further k-points) on 16 vCPUs (Intel Xeon).", "Together these used 19 vCPU-hours."]}}